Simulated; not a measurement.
{"formula": "Sc3ZrN4", "space_group": "Cmmm", "property": "plasma frequency and Fermi velocity", "method": {"name": "r²SCAN", "program": "The DFT code and BoltzTraP2 26.3.1", "known_error": "In our tests on 28 metals, its plasma frequencies missed the measured ones by 13% in the median and were mostly too high, most of all in the magnets Fe and FeSn, at 1.7 and 2.6 times the measured."}, "notes": ["BoltzTraP2 interpolated the bands from 928 irreducible k-points. The sums over the Fermi surface are at 300 K, without spin–orbit coupling. The plasma frequency is Drude's, unscreened. All electrons are taken to have one mean free path λ, which isn't calculated. Correlations that make electrons heavier are left out."], "values": {"plasma_frequency_eV": 5.07, "rms_fermi_velocity_1e5_m_per_s": 8.62, "resistivity_times_mean_free_path_1e-16_ohm_m2": 16.7, "lowest_plasma_frequency_eV": 4.92, "highest_plasma_frequency_eV": 5.15, "resistivity_times_mean_free_path_along_best_axis_1e-16_ohm_m2": 16.2, "resistivity_times_mean_free_path_along_worst_axis_1e-16_ohm_m2": 17.7}, "structure": {"cell": {"a": 6.39, "b": 9.029, "c": 3.197}, "sites": [["Sc", "2a", 0, 0, 0], ["Sc", "4f", 0.25, 0.25, 0.5], ["Zr", "2b", 0.5, 0, 0], ["N", "4h", 0.251, 0, 0.5], ["N", "4i", 0, 0.2512, 0]], "relaxed_in": "r²SCAN", "starting_structure": "a calculated one from the Alexandria database"}, "ground_state": {"method": "r²SCAN", "program": "dft", "energy_above_hull_meV_per_atom": 0, "magnetic_order": "none"}, "notes_on_the_results": {"notes": ["The plasma frequency is 5.15 eV along c, 5.13 along a and 4.92 along b, with a root mean square of 5.07.", "The resistivity times λ is 16.2 × 10⁻¹⁶ Ω m² along a, 16.2 along c and 17.7 along b, with a harmonic mean of 16.7."]}, "run_times": {"this_property": ["r²SCAN single point with band energies (8 atoms, 432 k-points, bands at 144 k-points): 8 s on 4 vCPUs (AMD EPYC).", "r²SCAN single point with band energies, 4 runs (8 atoms, 432 k-points): from 6 s (bands at 320 k-points) to 10 s (bands at 928 k-points) on 16 vCPUs (AMD EPYC), summing to 30 s.", "BoltzTraP2, band interpolation and Boltzmann transport, 3 runs (8 atoms, 2 bands): from 6 s (144 irreducible k-points) to 8 s (928 irreducible k-points) on 4 vCPUs (AMD EPYC), summing to 20 s.", "Together these used 9.9 vCPU-minutes."]}}